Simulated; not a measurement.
{"formula": "BiMnCr2O8", "space_group": "Cmmm", "property": "magnetic ordering temperature, exchange couplings and magnons", "method": {"name": "r²SCAN linear response, with a classical Monte Carlo", "program": "The DFT code and UppASD 6.0.2"}, "notes": ["The spins are turned slightly, with all the electrons free to relax, and the energy is mapped on E = −Σ J e·e over pairs of unit vectors, so a positive J favours parallel spins.", "In a ferrimagnet the Curie–Weiss temperature describes only the susceptibility far above the transition, and says little about the transition itself.", "The response leaves out the U with which the crystal was relaxed.", "The Curie–Weiss temperature is much rougher than an ordering temperature, and can have the wrong sign where couplings compete.", "A coupling's neighbours are the number of such pairs that an atom of its first site has, on average.", "The values leave out spin–orbit coupling.", "The remaining notes are on the crystal's structure and ground state.", "r²SCAN+U can choose the wrong magnetic order, or give one to a crystal that really has none."], "caution": "Some of these results are doubtful; see the notes after them.", "values": {"curie_temperature_K": 232, "mean_field_temperature_K": 334, "curie_weiss_temperature_K": -63, "model_keeps_the_order": true, "magnon_bandwidth_meV": 126, "spin_wave_stiffness_meV_Å2": 486, "exchange_stiffness_pJ_per_m": 3.1, "mean_spins_with_what_they_induce_μB": {"Mn": 2.79, "Cr": 2.39}, "chief_couplings": [{"pair": "Cr–Cr", "distance_Å": 2.88, "neighbours": 1, "spins": "parallel", "J_meV": 29.5}, {"pair": "Cr–Cr", "distance_Å": 3.23, "neighbours": 1, "spins": "parallel", "J_meV": 13.9}, {"pair": "Cr–Cr", "distance_Å": 4.55, "neighbours": 4, "spins": "parallel", "J_meV": 0.8}, {"pair": "Cr–Cr", "distance_Å": 5.38, "neighbours": 4, "spins": "parallel", "J_meV": 3.5}, {"pair": "Cr–Cr", "distance_Å": 6.41, "neighbours": 2, "spins": "parallel", "J_meV": -2.4}, {"pair": "Mn–Cr", "distance_Å": 3.52, "neighbours": 4, "spins": "opposed", "J_meV": -9.5}, {"pair": "Mn–Cr", "distance_Å": 3.52, "neighbours": 4, "spins": "opposed", "J_meV": -6.8}, {"pair": "Mn–Cr", "distance_Å": 5.67, "neighbours": 4, "spins": "opposed", "J_meV": -2.2}, {"pair": "Mn–Cr", "distance_Å": 5.67, "neighbours": 4, "spins": "opposed", "J_meV": 0.6}]}, "structure": {"cell": {"a": 6.413, "b": 6.442, "c": 6.115}, "sites": [["Bi", "2a", 0, 0, 0], ["Mn", "2d", 0, 0, 0.5], ["Cr", "4l", 0, 0.5, 0.2642], ["O", "4g", 0.32, 0, 0], ["O", "4h", 0.3021, 0, 0.5], ["O", "8n", 0, 0.1985, 0.2732]], "relaxed_in": "r²SCAN+U (U = 1.7 eV on Mn and 1 eV on Cr)", "starting_structure": "a calculated one from the Alexandria database"}, "ground_state": {"method": "r²SCAN+U", "program": "dft", "energy_above_hull_meV_per_atom": 100, "magnetic_order": "ferrimagnetic"}, "notes_on_the_results": {"notes": ["An oxide or a halide without a gap is often a false metal, whose couplings can be far from the real crystal's.", "In this calculation it is a metal.", "All of one atom's couplings add up to: Mn +72.4, Cr +92.3 meV. In such a sum each counts as positive where it favours this order. The model fades them out between 12 and 24 Å, and each sum is of the faded ones, though the chief couplings are given whole. In the model, parallel spins lie 48 meV per spin above this order, with the structure held.", "In the model this order is stable against every small turn, so no spiral, canting or other order lies lower.", "The magnons are from linear spin-wave theory without anisotropy. Their stiffness is the geometric mean of three principal values that run from 320 to 610 meV Å². The higher magnons would be broadened by the electrons' spin flips.", "The response is on a k-mesh of 864 points, with a smearing of 0.1 eV.", "A metal's distant couplings converge slowly. In our test on 142 metals of up to 16 atoms, by the force theorem, a k-mesh 1.5 times as fine, with the couplings faded out by 36 Å, changed the mean-field temperature by a median 1%. It changed those stiffnesses and magnon speeds that we would give as values by a median 3%, and one in ten by over 14%, and it reversed the order's stability against small turns in 9 of the metals.", "The remaining notes are on the crystal's structure and ground state.", "The crystal comes out as a metal with its U, which suits insulators: a U favours moments, and an order of charges or orbitals that would open a gap can be missed."]}, "run_times": {"this_property": ["r²SCAN single point (12 atoms, 108 k-points, spin-polarised, light settings): 12 s on 4 vCPUs (AMD EPYC).", "r²SCAN single point with exchange couplings (12 atoms, 864 k-points, spin-polarised): 14 min on 8 vCPUs (Intel Xeon).", "UppASD, classical Heisenberg Monte Carlo temperature scan with the model's ground state and spin waves (3 spins and 2,101 couplings per cell, supercells of some thousands of spins): 7.0 min on 2 vCPUs (Intel Xeon).", "Together these used 2.1 vCPU-hours."]}}